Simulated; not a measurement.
{"formula": "Nb2CoGa3", "space_group": "P6_3/mmc", "property": "orbital make-up of the electronic states", "method": {"name": "r²SCAN, with Löwdin's projections of the states", "program": "our DFT code", "known_error": "In our tests on 61 crystals, our DFT code and VASP agreed within 0.05 eV on a centre and 1 point on a share nine times in ten, but another choice of orbitals often changes a share by 10 to 60% of itself, and typically moves a centre by 0.1 eV, or by 0.3 for an early metal's d and 0.7 for a metal's p."}, "notes": ["Our DFT code projects the states on free atoms' orbitals, made orthogonal by Löwdin's method, and our own script averages over energy, so counts and shares are approximate.", "A shell's centre is the mean energy of the middle 80% of its filled states, over all its element's atoms, and its marks are the means around their 10% and 90% points. Its count includes its share of the bonds, so a formally empty shell has one too.", "Energies are from the Fermi level, and states are counted down to −12 eV, or −17 for Nb 4d, Ga 4s and Ga 4p. A shell may have gaps between its marks, so its centre is a mean and needn't be a level. Weight in a distant band can pull a mark far out, and the centre too.", "Densities of states are of both spins, and are converged to about 5%, except beside narrow peaks and in dips. Those at the Fermi level are averaged over about 0.1 eV, so beside a steep edge they take in its tail.", "The rest of the states lies in shells that aren't named, such as most elements' outer s, or in no orbital, as between the atoms. Most metals' empty p shells aren't projected on, so their neighbours' counts and shares take in part of that weight.", "The remaining notes are on the crystal's structure and ground state.", "r²SCAN can give a metal moments that are too large, or that the real one lacks, and can choose the wrong order."], "structure": {"cell": {"a": 5.056, "c": 7.892}, "sites": [["Nb", "4f", "1/3", "2/3", 0.0673], ["Co", "2a", 0, 0, 0], ["Ga", "6h", 0.8316, 0.6632, 0.25]], "relaxed_in": "r²SCAN", "starting_structure": "a calculated one from the Alexandria database"}, "values": {"filled_shells": {"Nb 4d": {"electrons_per_atom": 4.3, "centre_eV": -2.13, "lower_mark_eV": -5.5, "upper_mark_eV": -0.6}, "Co 3d": {"electrons_per_atom": 7.8, "centre_eV": -2.1, "lower_mark_eV": -3.7, "upper_mark_eV": -0.7}, "Ga 4s": {"electrons_per_atom": 0.9, "centre_eV": -7.72, "lower_mark_eV": -10.8, "upper_mark_eV": -3.2}, "Ga 4p": {"electrons_per_atom": 2.3, "centre_eV": -4.15, "lower_mark_eV": -8.9, "upper_mark_eV": -1.3}}, "states_at_the_fermi_level_per_eV_per_atom": 0.44, "mean_states_per_eV_per_atom_in_ranges_from_the_fermi_level": {"−1.5 to 0 eV": 0.8, "−0.3 to 0 eV": 0.49, "0 to 0.3 eV": 0.47, "0 to 1.5 eV": 0.44}, "shares_at_the_fermi_level_percent": {"Nb 4d": 49, "Co 3d": 37, "Ga 4p": 11, "Ga 4s": 1, "the rest": 3}, "states_at_the_fermi_level_per_eV_per_atom_of_its_element": {"Nb 4d": 0.65, "Co 3d": 0.97, "Ga 4s": 0.008, "Ga 4p": 0.093}}, "ground_state": {"method": "r²SCAN", "program": "our DFT code", "energy_above_hull_meV_per_atom": 0, "magnetic_order": "antiferromagnetic"}, "notes_on_the_results": {"notes": ["Within 1.5 eV of the Fermi level the density of states, per eV and atom and averaged over about 0.1 eV, is highest (1.24) at −1.30 eV. Within 1.5 eV of the Fermi level it is lowest (0.30) at +0.90 eV."]}, "run_times": {"this_property": ["Our DFT code, r²SCAN single point with density of states (24 atoms, 192 k-points, 1,125-point k-mesh for the density of states, spin-polarised): 2.1 min on 16 vCPUs (AMD EPYC)."]}}